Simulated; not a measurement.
{"formula": "Sr2AuPaS5", "space_group": "Cmc2_1", "property": "orbital make-up of the electronic states", "method": {"name": "r²SCAN+rVV10, with Löwdin's projections of the states", "program": "our DFT code", "known_error": "In our tests on 61 crystals, our DFT code and VASP agreed within 0.05 eV on a centre and 1 point on a share nine times in ten, but another choice of orbitals often changes a share by 10 to 60% of itself, and typically moves a centre by 0.1 eV, or by 0.3 for an early metal's d and 0.7 for a metal's p."}, "notes": ["Our DFT code projects the states on free atoms' orbitals, made orthogonal by Löwdin's method, and our own script averages over energy, so counts and shares are approximate.", "A shell's centre is the mean energy of the middle 80% of its filled states, over all its element's atoms, and its marks are the means around their 10% and 90% points. Its count includes its share of the bonds, so a formally empty shell has one too.", "Energies are from the valence-band top, and states are counted down to −12 eV, or −17 for Pa 6d and S 3p. A shell may have gaps between its marks, so its centre is a mean and needn't be a level. Weight in a distant band can pull a mark far out, and the centre too.", "In reality the 5f states of Pa are much changed by spin–orbit coupling and by correlation, which are left out, so their figures are only a rough guide.", "The shares of the highest filled and the lowest empty state are means over any states that are degenerate with them. Those within 0.3 eV can differ, since a flatter band nearby can outweigh that state.", "The rest of the states lies in shells that aren't named, such as most elements' outer s, or in no orbital, as between the atoms. Most metals' empty p shells aren't projected on, so their neighbours' counts and shares take in part of that weight.", "The empty d shell of Sr is projected on for the shares, and not for the counts.", "The d shells of Sr and Pa are wide enough to take in part of the neighbours' states, so their weight in the filled states can be too high.", "These states are calculated without spin–orbit coupling, which would split Au 5d, and could mix or swap the make-up of the band edges.", "The remaining notes are on the crystal's structure and ground state.", "Few compounds of Pa have been made, so a missing competing phase is likelier than usual.", "The ground state's two gaps alone don't show whether spin–orbit coupling has inverted the bands.", "With spin–orbit coupling a gap in r²SCAN+rVV10 is usually too narrow, unless the bands are inverted, so it needn't be nearer the real one than the gap without."], "caution": "The crystal's structure or ground state is in some doubt; see the notes after the results.", "structure": {"cell": {"a": 4.065, "b": 17.258, "c": 12.322}, "sites": [["Sr", "4a", 0, 0.1056, 0], ["Sr", "4a", 0, 0.1157, 0.3639], ["Au", "4a", 0, 0.4455, 0.2427], ["Pa", "4a", 0, 0.2026, 0.6702], ["S", "4a", 0, 0.0568, 0.629], ["S", "4a", 0, 0.2879, 0.025], ["S", "4a", 0, 0.2949, 0.3161], ["S", "4a", 0, 0.3541, 0.6773], ["S", "4a", 0, 0.4975, 0.9207]], "relaxed_in": "r²SCAN+rVV10", "starting_structure": "a calculated one from the Alexandria database"}, "values": {"filled_shells": {"Au 5d": {"electrons_per_atom": 9.5, "centre_eV": -3.84, "lower_mark_eV": -5.3, "upper_mark_eV": -1.3}, "Pa 6d": {"electrons_per_atom": 2.8, "centre_eV": null, "lower_mark_eV": null, "upper_mark_eV": -2.4}, "Pa 5f": {"electrons_per_atom": 1.7, "centre_eV": -2.31, "lower_mark_eV": -4.0, "upper_mark_eV": -1.0}, "S 3p": {"electrons_per_atom": 4.8, "centre_eV": -3.11, "lower_mark_eV": -5.1, "upper_mark_eV": -1.4}}, "shares_within_0.3_eV_of_the_valence_band_top_percent": {"S 3p": 51, "Au 5d": 28, "Pa 5f": 10, "Pa 6d": 5, "Sr 4d": 3, "the rest": 4}, "shares_within_0.3_eV_of_the_conduction_band_bottom_percent": {"Pa 5f": 90, "Pa 6d": 3, "S 3p": 2, "Sr 4d": 2, "Au 5d": 1, "the rest": 2}, "shares_of_the_highest_filled_state_percent": {"S 3p": 51, "Au 5d": 28, "Pa 5f": 10, "Pa 6d": 7, "Sr 4d": 3, "the rest": 1}, "shares_of_the_lowest_empty_state_percent": {"Pa 5f": 90, "Pa 6d": 4, "Sr 4d": 2, "S 3p": 1, "the rest": 2}}, "ground_state": {"method": "r²SCAN+rVV10", "program": "our DFT code", "energy_above_hull_meV_per_atom": 25, "magnetic_order": "none"}, "notes_on_the_results": {"notes": ["Part of Pa 6d lies far down, among the s bands, which pull its lower mark down to −13.2 eV, and can pull its centre too, which comes out at −5.48 eV, so neither is given as a value.", "The remaining notes are on the crystal's structure and ground state.", "In r²SCAN+rVV10, a gap as narrow as this crystal's is often half the real one, or less."]}, "run_times": {"this_property": ["Our DFT code, r²SCAN+rVV10 single point with density of states, 2 runs (18 atoms, 192 k-points, 980-point k-mesh for the density of states): 3.3 to 3.4 min each on 16 vCPUs (Intel Xeon).", "Of these, the runs added for the analysis of the shells (methods run: r²SCAN+rVV10) used 53 vCPU-minutes.", "Of these, the runs added for the analysis of the band edges (methods run: r²SCAN+rVV10) used 54 vCPU-minutes.", "A calculation may also rest on runs that weren't added for it."]}}